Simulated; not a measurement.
{"formula": "TlGd(SeO4)2", "space_group": "P-3m1", "property": "effective masses", "method": {"name": "r²SCAN without spin–orbit coupling or phonons, as the bare bands' conductivity masses, averaged over each edge's carriers at 300 K", "program": "The DFT code and BoltzTraP2 26.3.1", "known_error": "We have no test on magnets or on bands as narrow as its holes', whose masses depend strongly on the functional, and whose real carriers often hop as small polarons."}, "notes": ["A carrier's mass is the harmonic mean over directions.", "The distance to the next band is the least at one k-point, among the states within 0.1 eV of the edge.", "A density-of-states mass is that of one band with both spins which would hold as many carriers.", "Spin–orbit coupling on its heavy atoms can change the masses markedly.", "The moments are held in their order, which a real crystal may have lost at 300 K. Another order, even of nearly the same energy, can halve or double a heavy mass.", "The remaining notes are on the crystal's structure and ground state.", "The gap in r²SCAN is typically 20 to 30% too narrow, by our tests.", "r²SCAN can choose the wrong magnetic order, or give one to a crystal that really has none."], "caution": "The crystal's structure or ground state is in some doubt; see the notes after the results.", "values": {"electron_mass_mₑ": 1.2, "electron_masses_by_direction_mₑ": {"in the ab plane": 0.97, "along c": 2.2}, "electron_density_of_states_mass_mₑ": 0.62, "effective_density_of_conduction_states_at_300_K_per_cm3": 1.2e+19, "conduction_bottom_at": "A", "distance_to_the_next_conduction_band_of_its_spin_eV": 1.18, "distance_to_the_conduction_bottom_of_the_other_spin_eV": 0.14, "hole_mass_mₑ": 12, "hole_masses_by_direction_mₑ": {"in the ab plane": 14, "along c": 9.8}, "hole_density_of_states_mass_mₑ": 18, "effective_density_of_valence_states_at_300_K_per_cm3": 1.9e+21, "valence_top_at": "H", "distance_to_the_next_valence_band_of_its_spin_eV": 0.0, "distance_to_the_valence_top_of_the_other_spin_eV": 0.0}, "structure": {"cell": {"a": 5.717, "c": 7.927}, "sites": [["Tl", "1a", 0, 0, 0], ["Gd", "1b", 0, 0, 0.5], ["Se", "2d", "1/3", "2/3", 0.2448], ["O", "2d", "1/3", "2/3", 0.0415], ["O", "6i", 0.178, 0.822, 0.3204]], "relaxed_in": "r²SCAN", "starting_structure": "a calculated one from the Open Quantum Materials Database"}, "ground_state": {"method": "r²SCAN", "program": "dft", "energy_above_hull_meV_per_atom": 3, "magnetic_order": "ferromagnetic", "kind_of_order_is_decided_in_this_method": false}, "notes_on_the_results": {"notes": ["The remaining notes are on the crystal's structure and ground state.", "The magnetic order is undecided, since the lowest states are too close to rank with confidence.", "The gap depends on the order: in r²SCAN and on the same k-points, another state, with opposed spins and no net moment, has a gap that is 0.10 eV wider."]}, "run_times": {"this_property": ["r²SCAN single point with band energies, 5 runs (12 atoms, 288 k-points, spin-polarised): from 13 s (bands at 38 k-points) to 81 s (bands at 320 k-points) on 16 vCPUs (Intel Xeon), summing to 4.1 min.", "BoltzTraP2, band interpolation and Boltzmann transport (12 atoms, 23 bands, 400 irreducible k-points): 22 s on 4 vCPUs (Intel Xeon).", "Together these used 67 vCPU-minutes."]}}